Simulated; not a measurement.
{"formula": "ZrIrGa4", "space_group": "Cmcm", "property": "plasma frequency and Fermi velocity", "method": {"name": "r²SCAN", "program": "The DFT code and BoltzTraP2 26.3.1", "known_error": "In our tests on 28 metals, its plasma frequencies missed the measured ones by 13% in the median and were mostly too high, most of all in the magnets Fe and FeSn, at 1.7 and 2.6 times the measured."}, "notes": ["BoltzTraP2 interpolated the bands from 1224 irreducible k-points. The sums over the Fermi surface are at 300 K, without spin–orbit coupling. The plasma frequency is Drude's, unscreened. All electrons are taken to have one mean free path λ, which isn't calculated. Correlations that make electrons heavier are left out."], "values": {"plasma_frequency_eV": 3.85, "rms_fermi_velocity_1e5_m_per_s": 5.54, "resistivity_times_mean_free_path_1e-16_ohm_m2": 19.6, "lowest_plasma_frequency_eV": 2.84, "highest_plasma_frequency_eV": 4.54, "resistivity_times_mean_free_path_along_best_axis_1e-16_ohm_m2": 14.8, "resistivity_times_mean_free_path_along_worst_axis_1e-16_ohm_m2": 31.3}, "structure": {"cell": {"a": 4.109, "b": 14.941, "c": 6.601}, "sites": [["Zr", "4c", 0, 0.3735, 0.25], ["Ir", "4c", 0, 0.7195, 0.25], ["Ga", "4a", 0, 0, 0], ["Ga", "4c", 0, 0.5563, 0.25], ["Ga", "8f", 0, 0.1771, 0.0455]], "relaxed_in": "r²SCAN", "starting_structure": "a calculated one from the Alexandria database"}, "ground_state": {"method": "r²SCAN", "program": "dft", "energy_above_hull_meV_per_atom": 107, "magnetic_order": "none"}, "notes_on_the_results": {"notes": ["The plasma frequency is 4.54 eV along a, 3.96 along c and 2.84 along b, with a root mean square of 3.85. On their own k-mesh, these sums have 0.31 states per eV and atom at the Fermi level.", "The resistivity times λ is 14.8 × 10⁻¹⁶ Ω m² along a, 18.5 along c and 31.3 along b, with a harmonic mean of 19.6."]}, "run_times": {"this_property": ["r²SCAN single point with band energies, 7 runs (12 atoms, 240 k-points): from 7 s (bands at 201 k-points) to 37 s (bands at 1,224 k-points) on 16 vCPUs, summing to 2.4 min.", "BoltzTraP2, band interpolation and Boltzmann transport, 4 runs (12 atoms, 6 bands): from 4 s (83 irreducible k-points) to 16 s (1,224 irreducible k-points) on 4 vCPUs (AMD EPYC), summing to 33 s.", "Together these used 40 vCPU-minutes."]}}